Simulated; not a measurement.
{"formula": "Na3PSe4", "space_group": "I-43m", "property": "Pockels effect", "method": {"name": "r²SCAN perturbation theory for χ⁽²⁾, the Raman tensors, the Born charges and the vibrations at Γ, in a clamped cell at 0 K and at low optical frequency", "program": "The DFT code, with our own scripts for combining those by Veithen, Gonze and Ghosez's formula", "known_error": "In our tests on ten bulk crystals with gaps over 1.5 eV in r²SCAN, a main entry was typically 16% from the measured one and 0.6 to 1.3 times it, but three or four times off against films of AlN and GaN, and other entries were rougher."}, "notes": ["r is in Voigt's notation, with x, y and z along a, b and c. Symmetry gives the entries that aren't listed, and all change sign in the inverted crystal.", "Each largest value is over all polarisations of the light and directions of the field. The field's sense, which isn't given, is the one that makes r positive, and its parts' signs follow that.", "A field E changes the refractive index n by −n³rE/2.", "A direction in square brackets is a lattice vector's.", "The remaining notes are on the crystal's structure and ground state.", "The gap in r²SCAN is typically 20 to 30% too narrow, by our tests."], "values": {"largest_r_pm_per_V": 4.31, "largest_n3r_pm_per_V": 44.0, "largest_n3r_over_the_permittivity_along_the_field_pm_per_V": 3.89, "of_the_largest_r": {"light_polarised": "along [111]", "field": "along [111]", "electrons_part_pm_per_V": 4.38, "ions_part_pm_per_V": -0.06, "clamped_permittivity_along_the_field": 11.3, "vibrations_that_give_most": [{"frequency_cm-1": 184, "part_pm_per_V": 1.68, "kinetic_energy": "64% on Na and 35% on Se"}, {"frequency_cm-1": 71, "part_pm_per_V": -0.79, "kinetic_energy": "87% on Na and 10% on Se"}, {"frequency_cm-1": 147, "part_pm_per_V": -0.6, "kinetic_energy": "62% on Se and 32% on Na"}]}, "r_pm_per_V": {"r41": -3.73}, "electrons_parts_pm_per_V": {"r41": -3.79}, "ions_parts_pm_per_V": {"r41": 0.06}, "refractive_index": 2.17}, "structure": {"cell": {"a": 7.306}, "sites": [["Na", "6b", 0, 0.5, 0.5], ["P", "2a", 0, 0, 0], ["Se", "8c", 0.1758, 0.1758, 0.1758]], "relaxed_in": "r²SCAN", "starting_structure": "a calculated one from the Materials Project"}, "ground_state": {"method": "r²SCAN", "program": "dft", "energy_above_hull_meV_per_atom": 0, "magnetic_order": "none"}, "notes_on_the_results": {"notes": ["The electrons' response keeps r²SCAN's own gap, which is about 1.5 eV on its k-mesh, though a mesh can miss the band edges. The cell is clamped, as above its acoustic resonances, so the part that a piezoelectric strain adds is left out.", "The product n³r is largest for about the same light and field as r.", "The ratio of n³r to the clamped permittivity along the field is largest for about the same light and field as r."]}, "run_times": {"this_property": ["r²SCAN DFPT Raman tensors and χ⁽²⁾ with their ground state (8 atoms, 4×4×4 k-mesh, 6×6×6 k-mesh for the density and further k-points of its own for the field's response): 36 s on 16 vCPUs (AMD EPYC).", "r²SCAN DFPT Γ-point phonons, permittivity and Born charges with their ground state (8 atoms, 5×5×5 k-mesh, further k-points of its own for the field's response): 23 s on 16 vCPUs (AMD EPYC).", "Together these used 16 vCPU-minutes."]}}